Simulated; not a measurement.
{"formula": "Tl3Ni2F7", "space_group": "Cmmm", "property": "effective masses", "method": {"name": "r²SCAN+U+rVV10 without spin–orbit coupling or phonons, as the bare bands' conductivity masses, averaged over each edge's carriers at 300 K", "program": "The DFT code and BoltzTraP2 26.3.1", "known_error": "We have no test on magnets, whose masses depend strongly on the functional and the U."}, "notes": ["The layers lie in the ac plane.", "A carrier's mass is the harmonic mean over directions.", "The distance to the next band is the least at one k-point, among the states within 0.1 eV of the edge.", "Spin–orbit coupling on its heavy atoms can change the masses markedly.", "The moments are held in their order, which a real crystal may have lost at 300 K. Another order, even of nearly the same energy, can halve or double a heavy mass.", "These masses can depend strongly on the U, and with the same U two codes differed by a quarter in one of our tests. Real carriers in such a crystal may hop as small polarons, which are left out.", "The remaining notes are on the crystal's structure and ground state.", "In our tests on five chlorides and bromides, the gap in r²SCAN with a U was up to 1.5 eV too narrow. We have tested no fluoride, whose gap may be several eV too narrow.", "With spin–orbit coupling a gap in r²SCAN+U+rVV10 is usually too narrow, so it needn't be nearer the real one than the gap without.", "r²SCAN+U+rVV10 can choose the wrong magnetic order, or give one to a crystal that really has none."], "structure": {"cell": {"a": 4.054, "b": 21.994, "c": 4.011}, "sites": [["Tl", "2a", 0, 0, 0], ["Tl", "4i", 0, 0.1863, 0], ["Ni", "4j", 0, 0.4068, 0.5], ["F", "2c", 0.5, 0, 0.5], ["F", "4i", 0, 0.4059, 0], ["F", "4j", 0, 0.0942, 0.5], ["F", "4j", 0, 0.3175, 0.5]], "relaxed_in": "r²SCAN+U+rVV10 (U = 2.4 eV on Ni)", "starting_structure": "a calculated one from the Alexandria database"}, "values": {"electron_mass_mₑ": 0.58, "electron_masses_by_direction_mₑ": {"along c": 0.35, "along a": 0.78, "along b": 1.0}, "electron_mass_within_layers_mₑ": 0.48, "electron_density_of_states_mass_mₑ": 0.62, "effective_density_of_conduction_states_at_300_K_per_cm3": 1.2e+19, "distance_to_the_next_conduction_band_of_its_spin_eV": 0.05, "hole_mass_mₑ": 1.1, "hole_masses_by_direction_mₑ": {"along a": 0.72, "along c": 0.8, "along b": 44}, "hole_mass_within_layers_mₑ": 0.76, "hole_density_of_states_mass_mₑ": 1.7, "effective_density_of_valence_states_at_300_K_per_cm3": 5.4e+19, "distance_to_the_next_valence_band_of_its_spin_eV": 0.18}, "ground_state": {"method": "r²SCAN+U+rVV10", "program": "dft", "energy_above_hull_meV_per_atom": 7, "magnetic_order": "antiferromagnetic"}, "notes_on_the_results": {"notes": ["The magnetic cell is twice as large as the crystal's primitive cell. That folds the bands, so the next band can be the same one, brought from another wavevector."]}, "run_times": {"this_property": ["r²SCAN+U+rVV10 single point with band energies, 6 runs (24 atoms, 120 k-points, spin-polarised): from 33 s (bands at 33 k-points) to 3.0 min (bands at 240 k-points) on 16 vCPUs, summing to 8.1 min.", "BoltzTraP2, band interpolation and Boltzmann transport (24 atoms, 14 bands, 545 irreducible k-points): 24 s on 4 vCPUs (AMD EPYC).", "Together these used 2.2 vCPU-hours."]}}